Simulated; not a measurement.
{"formula": "CaCu4Si2", "space_group": "I4/mcm", "property": "electric field gradients and quadrupole couplings", "method": {"name": "r²SCAN", "program": "dft", "known_error": "In our tests on 74 crystals, 83 quadrupole couplings of various elements lay typically 10% from the measured ones, and within 25% four times in five, though small ones can be far off."}, "notes": ["The gradients are for atoms at rest. Vzz is the tensor's principal value of largest size. A coupling is the size of eQVzz/h, for the isotope's tabulated quadrupole moment Q (Stone, IAEA, INDC(NDS)-0833, 2021)."], "caution": "Some of these results are doubtful; see the notes after them.", "structure": {"cell": {"a": 7.544, "c": 7.177}, "sites": [["Ca", "4a", 0, 0, 0.25], ["Cu", "16l", 0.1448, 0.6448, 0.1643], ["Si", "8h", 0.3473, 0.8473, 0]], "relaxed_in": "r²SCAN", "starting_structure": "a guess, made by putting other elements into a known structure and scaling its cell"}, "values": {"sites": {"Ca": {"Vzz_1e21_V_per_m2": 4.63, "asymmetry": 0.0, "isotope": "43Ca", "quadrupole_coupling_size_MHz": 4.56, "highest_NQR_line_MHz": 0.978}, "Cu": {"Vzz_1e21_V_per_m2": -2.45, "asymmetry": 0.29, "Vzz_axis": "along its bonds to Cu and Si", "isotope": "63Cu", "quadrupole_coupling_size_MHz": 13.0, "highest_NQR_line_MHz": 6.6}, "Si": {"Vzz_1e21_V_per_m2": -2.43, "asymmetry": 0.22}}}, "ground_state": {"method": "r²SCAN", "program": "dft", "energy_above_hull_meV_per_atom": 36, "magnetic_order": "none"}, "notes_on_the_results": {"notes": ["By Löwdin's projections, Cu's d orbitals hold 9.72 electrons, and dxy + dx²−y² − (dxz + dyz)/2 − dz² is +0.03, with z along the axis of Vzz. These counts move charge from anions to cations, so they compare only between sites with like neighbours, and to about 0.03 electron. A positive imbalance makes Vzz more positive, but uneven p orbitals, which aren't counted, often outweigh it.", "At Ca and Si, a coarser mesh of k-points may change the gradient by up to a quarter, or by 0.04 × 10²¹ V/m² where it is small."]}, "run_times": {"this_property": ["r²SCAN single point with electric field gradients (14 atoms, 864 k-points): 5 s on 16 vCPUs (AMD EPYC).", "r²SCAN single point with electric field gradients (14 atoms, 8×8×8 k-mesh): 35 s on 4 vCPUs (Intel Xeon).", "r²SCAN single point (14 atoms, 8×8×8 k-mesh): 57 s on 4 vCPUs (Intel Xeon).", "Together these used 7.5 vCPU-minutes."]}}